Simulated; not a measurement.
{"formula": "Ag3SbS3", "space_group": "P2_1/c", "property": "phonon spectrum", "method": {"name": "harmonic phonons by finite displacements in r²SCAN", "program": "The DFT code for the forces and phonopy 4.13 for the interpolation, with our own scripts for the force constants and sums", "known_error": "In our tests of r²SCAN on insulators without moments, the highest optical frequency at Γ, without any longitudinal shift, was typically 1.3% from the measured one (91 crystals) and the entropy at 298 K 1.2% (62), with nine in ten within about 6 and 4%, but one soft polar mode was 30% too low."}, "notes": ["The force constants are from frozen waves at 8 distinct wavevectors, on a superlattice that is at least 12 Å across.", "The LO–TO splitting is from Born charges and ε∞ found by perturbation theory with r²SCAN.", "The optical frequencies at Γ are without the shift of the longitudinal modes.", "The sums over the modes are given whether or not the crystal survives to each temperature, and leave out anharmonicity and thermal expansion.", "An instability between the calculated wavevectors could be missed, as could a weak one to a uniform strain.", "The Debye temperature is that of a Debye spectrum with the same mean frequency, and can lie far from the usual one, which rests on the sound waves.", "The dispersion's lines are in the reciprocal axes of the conventional cell, and run from Γ up to the wave that doubles the primitive cell. A point with * is interpolated, which is least sure for the lowest branches, and can make a real mode imaginary. At ζ = 0 the longitudinal modes have their shift for that direction.", "Wavevectors q are in the reciprocal axes of the conventional cell.", "The values leave out spin–orbit coupling.", "The remaining notes are on the crystal's structure and ground state.", "r²SCAN puts Cu's and Ag's filled d levels too high, so such a compound's gap is typically 0.6 to 1.1 eV too narrow, and can close."], "structure": {"cell": {"a": 6.91, "b": 16.024, "c": 6.275, "beta": 116.4}, "sites": [["Ag", "4e", 0.0161, 0.2428, 0.3038], ["Ag", "4e", 0.0959, 0.5999, 0.5344], ["Ag", "4e", 0.424, 0.1888, 0.202], ["Sb", "4e", 0.3018, 0.0527, 0.6727], ["S", "4e", 0.0367, 0.6359, 0.9487], ["S", "4e", 0.2752, 0.0556, 0.2651], ["S", "4e", 0.4517, 0.6689, 0.6355]], "relaxed_in": "r²SCAN", "starting_structure": "a measured one from the Crystallography Open Database"}, "values": {"has_imaginary_modes": false, "highest_frequency_cm-1": 346, "optical_frequencies_at_gamma_cm-1": [19, 24, 26, 26, 27, 33, 34, 35, 38, 38, 40, 42, 43, 44, 50, 51, 52, 55, 56, 57, 58, 59, 61, 62, 63, 65, 67, 72, 74, 77, 78, 82, 86, 87, 89, 96, 99, 100, 101, 105, 107, 115, 117, 122, 130, 173, 174, 180, 187, 195, 200, 203, 208, 212, 215, 229, 232, 233, 237, 237, 238, 238, 242, 263, 266, 273, 273, 273, 274, 290, 290, 293, 298, 302, 304, 306, 308, 321, 333, 339, 343], "highest_longitudinal_frequency_at_gamma_cm-1": 346, "frequencies_at_zone_boundary_cm-1": {"q = (0, 1/2, 0)": [12, 12, 15, 15, 26, 26, 26, 26, 34, 34, 36, 36, 40, 40, 44, 44, 48, 48, 51, 51, 54, 54, 58, 58, 60, 60, 62, 62, 67, 67, 74, 74, 74, 74, 83, 83, 89, 89, 97, 97, 100, 100, 108, 108, 116, 116, 127, 127, 173, 173, 186, 186, 198, 198, 208, 208, 212, 212, 233, 233, 236, 236, 238, 238, 240, 240, 265, 265, 273, 273, 274, 274, 291, 291, 298, 298, 302, 302, 307, 307, 335, 335, 342, 342], "q = (1/2, 0, 0)": [14, 20, 21, 27, 27, 27, 31, 33, 34, 35, 35, 38, 39, 42, 47, 49, 50, 51, 52, 56, 57, 58, 60, 61, 61, 63, 65, 67, 68, 72, 73, 73, 78, 80, 83, 86, 87, 90, 91, 100, 100, 101, 103, 104, 105, 109, 125, 127, 172, 173, 182, 186, 200, 200, 203, 213, 217, 219, 220, 227, 229, 237, 242, 242, 253, 255, 263, 265, 267, 268, 272, 273, 291, 292, 293, 296, 298, 305, 312, 317, 324, 329, 333, 338], "q = (1/2, 1/2, 0)": [21, 21, 24, 24, 27, 27, 32, 32, 34, 34, 37, 37, 43, 43, 47, 47, 51, 51, 53, 53, 57, 57, 58, 58, 64, 64, 66, 66, 71, 71, 74, 74, 76, 76, 83, 83, 90, 90, 94, 94, 100, 100, 105, 105, 108, 108, 126, 126, 172, 172, 185, 185, 199, 199, 208, 208, 219, 219, 220, 220, 235, 235, 243, 243, 254, 254, 265, 265, 267, 267, 273, 273, 291, 291, 295, 295, 302, 302, 315, 315, 326, 326, 335, 335], "q = (0, 1/2, 1/2)": [25, 25, 26, 26, 31, 31, 32, 32, 36, 36, 41, 41, 43, 43, 49, 49, 51, 51, 52, 52, 55, 55, 58, 58, 64, 64, 64, 64, 67, 67, 73, 73, 84, 84, 84, 84, 90, 90, 92, 92, 95, 95, 103, 103, 123, 123, 127, 127, 176, 176, 181, 181, 196, 196, 200, 200, 219, 219, 229, 229, 230, 230, 238, 238, 255, 255, 256, 256, 276, 276, 277, 277, 294, 294, 295, 295, 303, 303, 310, 310, 330, 330, 333, 333], "q = (1/2, 0, 1/2)": [25, 25, 28, 28, 30, 30, 32, 32, 38, 38, 39, 39, 40, 40, 44, 44, 47, 47, 50, 50, 53, 53, 54, 54, 58, 58, 63, 63, 65, 65, 68, 68, 79, 79, 89, 89, 92, 92, 97, 97, 104, 104, 113, 113, 121, 121, 126, 126, 169, 169, 175, 175, 194, 194, 198, 198, 222, 222, 229, 229, 233, 233, 239, 239, 260, 260, 262, 262, 272, 272, 273, 273, 290, 290, 302, 302, 302, 302, 305, 305, 328, 328, 336, 336], "q = (0, 0, 1/2)": [25, 25, 26, 26, 30, 30, 32, 32, 36, 36, 42, 42, 45, 45, 48, 48, 50, 50, 52, 52, 54, 54, 58, 58, 63, 63, 64, 64, 67, 67, 73, 73, 83, 83, 86, 86, 89, 89, 90, 90, 98, 98, 101, 101, 124, 124, 126, 126, 175, 175, 181, 181, 196, 196, 201, 201, 219, 219, 226, 226, 231, 231, 238, 238, 255, 255, 256, 256, 276, 276, 278, 278, 292, 292, 296, 296, 303, 303, 310, 310, 330, 330, 333, 333], "q = (1/2, 1/2, 1/2)": [26, 26, 28, 28, 30, 30, 32, 32, 38, 38, 40, 40, 40, 40, 42, 42, 48, 48, 49, 49, 52, 52, 55, 55, 59, 59, 63, 63, 66, 66, 68, 68, 80, 80, 89, 89, 91, 91, 98, 98, 105, 105, 112, 112, 124, 124, 124, 124, 170, 170, 175, 175, 190, 190, 201, 201, 220, 220, 231, 231, 233, 233, 239, 239, 260, 260, 262, 262, 272, 272, 273, 273, 290, 290, 302, 302, 303, 303, 304, 304, 328, 328, 336, 336]}, "dispersion_cm-1": {"(ζ, 0, 0)": {"ζ = 0": [0, 0, 0, 19, 24, 26, 26, 27, 33, 34, 35, 38, 38, 40, 42, 44, 46, 50, 52, 52, 55, 56, 57, 58, 59, 61, 62, 63, 66, 67, 72, 74, 77, 78, 82, 86, 87, 89, 96, 99, 100, 101, 105, 107, 115, 117, 122, 130, 173, 174, 180, 187, 195, 200, 206, 208, 212, 224, 229, 233, 235, 237, 237, 238, 238, 242, 266, 268, 273, 273, 273, 280, 290, 291, 293, 299, 302, 304, 308, 317, 321, 333, 339, 345], "ζ = 1/4*": [15, 15, 23, 25, 26, 28, 28, 31, 33, 34, 36, 38, 39, 42, 44, 47, 48, 49, 52, 53, 55, 56, 56, 59, 61, 61, 65, 66, 67, 68, 70, 74, 76, 80, 81, 84, 90, 92, 95, 96, 100, 101, 102, 104, 110, 115, 124, 129, 173, 174, 182, 187, 197, 202, 204, 209, 216, 221, 225, 228, 230, 235, 240, 241, 247, 249, 265, 269, 269, 271, 272, 278, 290, 291, 296, 297, 300, 305, 311, 315, 323, 331, 336, 341], "ζ = 1/2": [14, 20, 21, 27, 27, 27, 31, 33, 34, 35, 35, 38, 39, 42, 47, 49, 50, 51, 52, 56, 57, 58, 60, 61, 61, 63, 65, 67, 68, 72, 73, 73, 78, 80, 83, 86, 87, 90, 91, 100, 100, 101, 103, 104, 105, 109, 125, 127, 172, 173, 182, 186, 200, 200, 203, 213, 217, 219, 220, 227, 229, 237, 242, 242, 253, 255, 263, 265, 267, 268, 272, 273, 291, 292, 293, 296, 298, 305, 312, 317, 324, 329, 333, 338]}, "(0, ζ, 0)": {"ζ = 0": [0, 0, 0, 20, 24, 26, 26, 27, 33, 34, 35, 38, 38, 42, 43, 44, 44, 50, 51, 52, 55, 56, 57, 58, 59, 61, 62, 63, 65, 67, 72, 74, 77, 78, 82, 86, 87, 89, 96, 99, 100, 101, 105, 109, 115, 117, 122, 130, 173, 174, 181, 187, 200, 201, 203, 208, 212, 215, 232, 233, 235, 237, 237, 238, 238, 242, 263, 266, 273, 273, 273, 275, 290, 293, 295, 299, 302, 305, 306, 308, 333, 338, 339, 343], "ζ = 1/4*": [6, 8, 13, 18, 21, 26, 27, 30, 32, 34, 35, 38, 39, 41, 44, 44, 45, 50, 51, 51, 54, 55, 57, 59, 60, 60, 62, 63, 66, 67, 72, 74, 76, 76, 82, 84, 88, 89, 96, 99, 100, 101, 106, 109, 115, 116, 123, 129, 173, 174, 183, 187, 198, 200, 206, 209, 212, 214, 233, 233, 235, 237, 237, 238, 239, 242, 264, 266, 273, 273, 274, 274, 290, 292, 296, 299, 301, 304, 307, 308, 334, 336, 341, 343], "ζ = 1/2": [12, 12, 15, 15, 26, 26, 26, 26, 34, 34, 36, 36, 40, 40, 44, 44, 48, 48, 51, 51, 54, 54, 58, 58, 60, 60, 62, 62, 67, 67, 74, 74, 74, 74, 83, 83, 89, 89, 97, 97, 100, 100, 108, 108, 116, 116, 127, 127, 173, 173, 186, 186, 198, 198, 208, 208, 212, 212, 233, 233, 236, 236, 238, 238, 240, 240, 265, 265, 273, 273, 274, 274, 291, 291, 298, 298, 302, 302, 307, 307, 335, 335, 342, 342]}, "(0, 0, ζ)": {"ζ = 0": [0, 0, 0, 19, 24, 26, 26, 27, 33, 35, 35, 38, 38, 40, 42, 44, 44, 50, 52, 52, 55, 56, 57, 59, 59, 61, 62, 63, 66, 67, 72, 74, 77, 79, 82, 86, 88, 89, 96, 99, 100, 101, 105, 107, 115, 118, 122, 130, 174, 180, 182, 187, 195, 200, 203, 208, 212, 215, 229, 233, 234, 237, 237, 238, 238, 242, 266, 268, 273, 273, 273, 275, 290, 293, 294, 299, 302, 304, 308, 319, 321, 333, 339, 345], "ζ = 1/4*": [19, 20, 24, 27, 27, 29, 30, 31, 31, 34, 36, 38, 38, 43, 44, 50, 51, 51, 52, 53, 53, 54, 57, 57, 58, 61, 65, 66, 66, 67, 71, 73, 76, 79, 84, 87, 87, 92, 93, 94, 97, 102, 103, 106, 117, 122, 122, 130, 174, 180, 181, 186, 192, 199, 201, 206, 217, 219, 225, 228, 231, 233, 238, 238, 249, 253, 258, 260, 272, 274, 279, 279, 290, 292, 294, 298, 300, 305, 308, 316, 326, 333, 336, 340], "ζ = 1/2": [25, 25, 26, 26, 30, 30, 32, 32, 36, 36, 42, 42, 45, 45, 48, 48, 50, 50, 52, 52, 54, 54, 58, 58, 63, 63, 64, 64, 67, 67, 73, 73, 83, 83, 86, 86, 89, 89, 90, 90, 98, 98, 101, 101, 124, 124, 126, 126, 175, 175, 181, 181, 196, 196, 201, 201, 219, 219, 226, 226, 231, 231, 238, 238, 255, 255, 256, 256, 276, 276, 278, 278, 292, 292, 296, 296, 303, 303, 310, 310, 330, 330, 333, 333]}}, "density_of_states": {"bin_width_cm-1": 20, "percent_of_modes": [1, 13, 15, 11, 9, 5, 3, 0, 3, 4, 4, 7, 3, 7, 5, 5, 5, 0]}, "mean_frequency_cm-1": 146, "mean_frequency_by_element_cm-1": {"Ag": 75, "Sb": 116, "S": 228}, "debye_temperature_of_the_mean_frequency_K": 280, "widest_gap_cm-1": 39, "branch_groups": [{"branches": 48, "range_cm-1": [0, 130], "kinetic_energy_percent": {"Ag": 68, "Sb": 20, "S": 11}}, {"branches": 24, "range_cm-1": [169, 281], "kinetic_energy_percent": {"S": 85, "Ag": 11}}, {"branches": 12, "range_cm-1": [287, 346], "kinetic_energy_percent": {"S": 85, "Sb": 11}}], "zero_point_energy_meV_per_atom": 27.2, "vibrational_free_energy_meV_per_atom": {"50 K": 25, "100 K": 18, "200 K": -10, "298 K": -48, "600 K": -209, "1000 K": -482}, "vibrational_entropy_J_per_K_mol_atoms": {"50 K": 9.4, "100 K": 19.2, "200 K": 32.9, "298 K": 42.0, "600 K": 58.9, "1000 K": 71.5}, "isochoric_heat_capacity_J_per_K_mol_atoms": {"50 K": 11.2, "100 K": 17.1, "200 K": 22.1, "298 K": 23.5, "600 K": 24.6, "1000 K": 24.8}, "isochoric_specific_heat_at_298_K_J_per_g_K": 0.304, "mean_on_site_force_constant_N_per_m": {"Ag": 58, "Sb": 147, "S": 110}, "rms_displacement_along_one_axis_at_298_K_Å": {"Ag": 0.192, "Sb": 0.136, "S": 0.143}, "rms_displacement_along_one_axis_at_0_K_Å": {"Ag": 0.056, "Sb": 0.044, "S": 0.057}, "rms_displacement_by_axis_at_298_K_Å": {"Ag": {"a": 0.216, "b": 0.17, "c": 0.195}, "Sb": {"a": 0.147, "b": 0.126, "c": 0.129}, "S": {"a": 0.146, "b": 0.138, "c": 0.143}}}, "measured": ["Measured on Ag3SbS3 (pyrargyrite, R3c): heat capacity 172 J/(mol K) (323 K).", "Measured on Ag3SbS3 (pyrargyrite, R3c): heat capacity 172 J/(mol K) (273 to 373 K, mean over 0-100 C).", "Measured on Ag3SbS3 (R3c): highest zone-centre phonon 322 cm⁻¹ (powder, 77 K, infrared absorption).", "Measured on Ag3SbS3 (R3c): standard entropy 309.2 J/(mol K) (298 K, EMF).", "Measured on Ag3SbS3 (R3c): standard entropy 309.2 J/(mol K), or 44.17 J/(K·mol of atoms) (298 K, EMF)."], "ground_state": {"method": "r²SCAN", "program": "dft", "energy_above_hull_meV_per_atom": 0, "magnetic_order": "none"}, "notes_on_the_results": {"notes": ["The zone's boundary is listed only where a wave doubles the cell. The softest mode there has 58% of its kinetic energy on Ag, 24% on Sb and 18% on S."]}, "run_times": {"this_property": ["r²SCAN single point, 190 runs: from 21 s (28 atoms, 64 k-points) to 6.6 min (56 atoms, 32 k-points) on 16 vCPUs, summing to 6.0 h.", "r²SCAN DFPT permittivity and Born charges with their ground state (28 atoms, 24 k-points, further k-points of its own for the field's response): 4.0 min on 16 vCPUs (AMD EPYC).", "phonopy, phonon spectrum and thermal properties from given force constants (28 atoms): 18 s on 4 vCPUs (Intel Xeon).", "phonopy, phonon density of states from given force constants (28 atoms): 3 s on 4 vCPUs (Intel Xeon).", "phonopy, phonon dispersion from given force constants (28 atoms): 4 s on 4 vCPUs (Intel Xeon).", "Together these used 97 vCPU-hours."]}}